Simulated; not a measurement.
{"formula": "BaCa2WN4", "space_group": "Pmn2_1", "property": "refractive index and optical absorption", "method": {"name": "r²SCAN by independent particles, moved to HSE06's gap, without excitons, local fields, phonons or spin–orbit coupling", "program": "dft", "known_error": "In our tests on 54 crystals with direct gaps over 1.2 eV, it missed the refractive index measured below the gap by 3% on average, while Abbe numbers were about a quarter too high, and absorption near the edge was often only half the measured."}, "notes": ["If p, d or f levels of W form a band edge, spin–orbit coupling mixes them, which can brighten a weak or forbidden transition, though not one that parity forbids.", "The onsets share the error of HSE06's gap. In our tests on 150 semiconductors to which it gave 1 to 4 eV, HSE06 missed the measured gap by 0.3 eV on average, and was up to about 1 eV too narrow in ionic ones.", "Coordinates of k are in the reciprocal axes of the conventional cell.", "The remaining notes are on the crystal's structure and ground state.", "The gap in r²SCAN is typically 20 to 30% too narrow, by our tests."], "values": {"refractive_index_at_long_wavelengths": 2.25, "electronic_permittivity": 5.04, "refractive_index_at_589_nm": 2.35, "refractive_index_at_589_nm_by_polarisation": {"along a": 2.35, "along b": 2.36, "along c": 2.33}, "birefringence_at_long_wavelengths": 0.017, "birefringence_at_589_nm": 0.023, "abbe_number": 17, "onset_of_direct_absorption_at_1_per_μm_eV": 3.77, "onset_above_band_gap_eV": 0.21, "onset_of_direct_absorption_at_10_per_μm_eV": 4.02, "direct_absorption_at_589_nm_per_μm": 0, "efficiency_of_an_ideal_solar_cell_0.5_μm_thick_by_direct_absorption_percent": 0.4}, "structure": {"cell": {"a": 7.958, "b": 6.322, "c": 5.859}, "sites": [["Ba", "2a", 0, 0.1558, 0], ["Ca", "4b", 0.2452, 0.3281, 0.4891], ["W", "2a", 0, 0.8058, 0.4744], ["N", "2a", 0, 0.102, 0.5149], ["N", "2a", 0, 0.766, 0.1588], ["N", "4b", 0.195, 0.6808, 0.5943]], "relaxed_in": "r²SCAN", "starting_structure": "a calculated one from the Alexandria database"}, "ground_state": {"method": "r²SCAN", "program": "dft", "energy_above_hull_meV_per_atom": 44, "magnetic_order": "none"}, "notes_on_the_results": {"notes": ["Every transition is moved up by 0.59 eV, which makes the least direct gap 3.60 eV, as in HSE06. The band gap in HSE06 is 3.56 eV, and without phonons nothing is absorbed between the two.", "The transition across r²SCAN's least direct gap, at the zone-boundary point k = (0, 0.5, 0), is forbidden or nearly so: its Kane energy 2|p|²/m is under 0.01 eV. The first transition at that point whose mean Kane energy is 1 eV or more lies 1.33 eV higher.", "The polarisations' onsets lie close together: their spread, from where one reaches 1 per μm to where all do, is 0.08 eV.", "Up to 11 eV, the mean ε₂, smoothed by 0.1 eV, has peaks of 7.2 at 5.2 eV and 7.0 at 7.1 eV.", "The remaining notes are on the crystal's structure and ground state.", "The crystal lies 44 meV per atom above another structure of this formula, one from the Materials Project in space group Pbca."]}, "run_times": {"this_property": ["HSE06 single point with band energies (16 atoms, 36 k-points, bands at 7 k-points): 23 s on 16 vCPUs (AMD EPYC).", "r²SCAN single point with independent-particle optics (16 atoms, 72 k-points, 36-point k-mesh for the optics, 163 bands, k·p interpolation between the k-points): 93 s on 4 vCPUs (AMD EPYC).", "r²SCAN single point with independent-particle optics (16 atoms, 72 k-points, 1 k-point for the optics, 69 empty bands): 40 s on 4 vCPUs (AMD EPYC).", "Together these used 15 vCPU-minutes."]}}